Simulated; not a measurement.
{"film": "NiAl", "face": "NiAl(100)", "precursor": "Ni(CO)4", "co_reactants": ["AlH3(N(CH3)3)"], "about": "A calculated cycle of thermal atomic layer deposition (ALD), in growth on one face of the film itself, so it says nothing of nucleation on another material. Its values are calculated, and use a measurement only where they say so. The precursor and the process may never have been tried, and volatility wasn't calculated. * marks an adsorbed species, (g) a gas and (s) a solid. Formulas show which atoms are joined, and no multiple bonds.", "caveat": "In rev-vdW-DF2's tests of this slab with Cl, CO and an adatom, a finer k-mesh than the energies' moved an energy of adsorption by up to 0.02 eV (1.4%), a wider cell (where the site was the same) by 0.007 eV (0.4%), and more held layers by 0.03 eV (1.9%), where the percentages are of those energies' mean size.", "series": ["Thermal ALD on NiAl(100) with AlH3(N(CH3)3), in which the metal's precursor changes", "Thermal ALD on NiAl(100) from Ni(CO)4, in which the co-reactant changes", "Thermal ALD from Ni(CO)4 and AlH3(N(CH3)3), in which the film or its face changes"], "conditions": "Ni(CO)4 at 10 Pa for 2 s, then AlH3(N(CH3)3) at 100 Pa for 10 s, each followed by 5 s in vacuum.", "method": {"slab": "The slab was cut from the crystal at rev-vdW-DF2's lattice (a = 2.881 Å), and is 8.6 Å thick, with its lowest 57% of atoms held and Al outermost. In rev-vdW-DF2 its surface energy is 26% above that of the lowest face that was tried, (110), at chemical potentials midway between those of the film's equilibria with its two neighbouring solids.", "dft": "Plane-wave PAW DFT in our DFT code. Each adsorbed fragment and each step was calculated alone on a slab about 11 to 14 Å wide. Learned potentials proposed poses and paths, and rev-vdW-DF2 gave the structures and the adsorbates' harmonic vibrations. r²SCAN+rVV10, optB88-vdW and RPBE are single points on those. optB88-vdW is close kin to rev-vdW-DF2, so their agreement shows little. RPBE has no dispersion, and can leave a molecule unbound on those structures, which acts as a false barrier to its landing, so its kinetics means little for bulky precursors.", "network": "The steps were listed by rule: the loss of each ligand, the scissions of small fragments, chosen transfers of H and of ligands, and the ways to volatile products. A step outside that list may be faster. A metal complex or silane that any of our cycles doses is taken only in the pose in which it lands, even where a step makes it on the face. Some have a form that is lower by 0.2 to about 2 eV, so such a step can be far too slow. A larger ligand breaks down only by the one or two routes that a rough search with the learned potential PET-MAD found easiest, and takes H in one order. That choice matters: for one Ru precursor, adding other cycles' carbon fragments cut the growth 7 to 600 times, and the precursor's own deposition thousands of times. The co-reactant by itself runs on all this cycle's steps, which depend on the precursor's ligands, so its own deposit, and whether growth counts as self-limited, can differ greatly between cycles on one face.", "rates": "Harmonic transition-state theory, on the adsorbates' own modes less a saddle's lowest, with those under 50 cm⁻¹ raised to that, and ideal gases with their full entropy. There's no tunnelling, and equivalent paths count once. Diffusion and a molecule's landing in its adsorbed state are assumed to have no barrier. An atom joins or leaves a solid, with no barrier, as a bare adatom. On a flat face a lone one usually lies well above the solid, so the last ligand may leave more easily at a real step or island. A metal atom can also do so with one of the face's O, as at a kink, and in a further run with one halogen. Either can give etching, which may or may not be real. Where DFT's layers of a compound film's own elements, or of Al or Zn, gather into islands, atoms also pass straight between those and the solids, which can speed etching as well as growth, though a step's values are a lone adatom's. Other atoms first have to leave theirs.", "simulation": "Our own mean-field rate equations, with 15 sites a nm² and nothing fitted to measurements, ran from the clean face for up to 100 cycles. Residues can go on building up for thousands, so even a growth that isn't marked as still changing may later fall, or stop. By-products never return, one with a metal, Si or B but no C or H leaves no faster than its vapour pressure in that functional allows (where it isn't also a reactant, and the calculated solids and 100 Pa of O2 can make it up; RPBE's is often many powers of ten above the others', and can give false etching), and the face keeps its structure. In a cycle, residues stay on top and block the face, and a solid that their chemical potentials favour is only noted. The precursor was also run by itself, on the steps that all its cycles on this face share, and once more with its metal's carbides, nitrides, oxides and phosphides free to grow and one atomic layer of the film within reach. Any carbon of its own can also become graphite, with no barrier, in a third such run, and in no other. In those three its own O, and its N except on a nitride, are crowded as its other fragments are. No other solid has a surface of its own, so the model can miss the growth of an oxide that ends a real window. The cycles ended sooner only where they repeated exactly, or were very slow to integrate. Any others are marked as still changing if their deposit varied by over 5% plus 0.005 atoms a nm² in the last 30, unless they swing. A swing's mean can depend on the time steps. The metal and each calculated compound of the film's two elements can grow, with no barrier to nucleation or to mixing, though a bare metal atom reaches a compound only through its pure solid, and one atomic layer of the earlier film can react in each cycle, or in the whole of a reactant's run by itself. Many windows rest on that depth. Bare foreign adatoms that are under 1e-20 a site name no solid, unless the face also holds islands of them, or bare carbon chains.", "crowding": "A fragment's binding weakens as in DFT's layers of it, or of one with the same two or more atoms other than H, and steeply beyond the densest, which a small cell can make too sharp for a large ligand. Any other, and NH3, is raised by the layer's spreading pressure times its van der Waals footprint, and if it's volatile by at most its binding. Any attraction in DFT's layers is left out, unless single atoms gather into islands. A gas with a calculated vapour pressure counts as volatile above 1e-4 Pa, a sharp switch that can itself start or stop the growth. Only this cycle's own layers lend their curves, so another cycle on this face may crowd the same fragment differently. A molecule that may lie on top of the layer takes almost no room, so one that evaporates slowly can pile up past a layer. A metal complex's saddle is raised as its reactants are, and any other by the mean of its two sides. There are no hydrogen bonds between unlike species, so NH3 and H2O are hindered too much. In 5678 of our rev-vdW-DF2 calculations of a fragment or a saddle in a layer of another, made after this rule was chosen, the mean rise was 0.52 eV, and 0.80 eV by this rule, whose mean error was 0.50 eV (77% of the rises' mean size). 40% of those layers were of O, CO, Cl or F, and 75% on pure metals. A full layer can jam, since a step's products need their whole size in it, which can give a false lack of growth. Growth can be very sensitive to those sizes: making one residue 7% smaller cut one cycle's a hundredfold, and giving fragments that differ only in H their own sizes, in place of one, moved some onsets by over 200 K, in several functionals alike. The model also assumes that H crowds only H, that bare metal atoms crowd only each other, that a co-reactant's own O, N, halogen, Si, B, Al or Zn species crowd only each other (but for O beside a halide or oxide precursor), and that all the rest crowd each other. In DFT's layers those groups do crowd each other. The assumption stands in for a real layer's defects and for reactions on top of it, so the groups' amounts can add up to more than a real face holds. One further run has a single group. Where a layer was calculated in two cells, and its lone fragment binds more strongly in the wider one than in the narrower, that gain is left out, as is any smaller repulsion. Once off its Al, the alane's amine is crowded with the precursor's residues, on its own layer's curve, but is raised by at most its binding."}, "checks_against_measurements": ["This model missed our pass mark against published processes (70% of each outcome right, and temperatures within 50 K, better than guessing their median and 75% in order). So did an earlier version, whose cases guided its changes. It ran at its own doses, on flat faces, and is fitted to no case, but wasn't built blind to any. Growth counted, self-limited or not, at any temperature that the paper tried, unless one foreign solid stayed favoured. The figures are rev-vdW-DF2's. Its new cases are too few for a pass. Of 6 processes that grew the metal, it grew it in 3, but all of those are just old cases with one more dose. In 6 that grew an oxide or a nitride, it grew no metal, but nothing else either. For 7 precursors, its temperatures of decomposition were a mean 219 K from the published ones (42% of the absolute temperature; +162 K with its sign), or 120 K (23%; +40 K) if their carbon can become graphite, against 85 K for guessing their median. Many of the published ones are only upper bounds, and one is disputed. On the old cases, which are no test of the changes, it grew the metal in 19 of the 24 that did (RPBE in 4, and rev-vdW-DF2 in 2 if every adsorbate crowds every other), and wrongly in 3 of the 11 that didn't. It was off by 78 K (16%; +58 K) in 18 lowest reported temperatures of growth, against 47 K for guessing, and by 267 K (50%; +255 K) in 8 of decomposition, or 126 K (24%; +37 K) with graphite, against 86 K. Temperatures outside 50 to 650 °C count as those ends, and without graphite 9 of the 15 precursors didn't decompose below 650 °C. Most of the processes that grew the metal burn the ligands of Ru, Rh or Ir, and none confirms the model's growth from a chloride, or of a silicide or an aluminide.", "The model also missed our pass mark on published processes for Co, Cu, Ni, Pt, W and four nitrides, with no silicide or aluminide among them. They were listed beforehand, but the model was then changed after runs on closely related cycles, and a few weren't calculated. In rev-vdW-DF2 it grew the metal in 13 of 15 that did (7 if every adsorbate crowds every other, and 4 in RPBE), though two of those were only a Cu precursor's own decomposition. The count stayed at 13 until more of nitrogen's steps were added, which made it 14, but that came after these results had been seen, so the gain is no test. It grew the metal in just 2 of 12 more that had been set aside as poorer tests. It grew a conducting nitride in 2 of 10 that did, and only from 450 °C. Of 28 that gave an oxide, another nitride or nothing, it wrongly grew the conductor in 11 (4 with that crowding), and nothing in 14. With O₂ or O₃ as the only co-reactant, all 12 processes of Co, Cu, Ni and W really gave oxides, but it gave the metal in 7. It was off by a mean 122 K (23% of the absolute temperature; +89 K with its sign) in 11 lowest reported temperatures of growth, most of all on the nitrides, against 79 K for guessing their median. In 11 temperatures of decomposition, many only bounds and none on Cu or Ni, it was off by 264 K (51%; +264 K), or 135 K (26%; +84 K) with graphite, against 66 K. Those figures count as 650 °C the 2 that didn't grow below that, and the 7 that didn't decompose (1 with graphite).", "Against the tabulated enthalpies of 26 whole reactions of 12 precursors (halides, carbonyls and RuO₄), for each molecule of precursor, the mean absolute error was 1.57 eV (47% of the mean size) in rev-vdW-DF2, 1.59 (47%) in r²SCAN+rVV10, 1.94 (57%) in optB88-vdW and 1.76 (52%) in RPBE. Every one was too far uphill in every method, so the methods' spread doesn't show this error. VASP repeated three of them in all but RPBE, and was a further 0.05 to 0.36 eV uphill (2% to 13% of the error). In rev-vdW-DF2, 93 differences between them of over 0.3 eV (5.1 on average) were 15% off, and 95% had the right sign. So rev-vdW-DF2 missed our pass mark (0.5 eV and 15%). For 3 that burn two precursors' ligands, the mean absolute error was 5.53 eV (8.9% of the mean size) in rev-vdW-DF2, 4.46 (7.1%) in r²SCAN+rVV10, 5.67 (9.1%) in optB88-vdW and 4.88 (7.8%) in RPBE. So rev-vdW-DF2 missed our pass mark (the same).", "Against 15 barriers of small molecules on Ru, Rh, Ir and NiAl, derived from measurements (three are those of functionals that match molecular beams, one of them RPBE), the mean absolute error was 0.41 eV (46% of the mean size) in rev-vdW-DF2, 0.50 (55%) in r²SCAN+rVV10, 0.35 (39%) in optB88-vdW and 0.16 (18%) in RPBE. On average rev-vdW-DF2 put the 7 from the gas 0.56 eV (77%) too low, the 5 splittings on the surface 0.29 eV (31%) too low and the 3 recombinations 0.28 eV (22%) too high. In rev-vdW-DF2, 29 differences between them of over 0.2 eV (0.87 on average) were 58% off, and 86% had the right sign. So rev-vdW-DF2 missed our pass mark (0.2 eV and 25%, with differences under 50% off and 85% right in sign). RPBE met it. Trends between faces are barely tested. No measured case had a halogen, a precursor or a large ligand, or was on Mo or a silicide.", "Against 9 binding energies of H, O and small molecules on Ru, Rh and Ir, derived from measurements, the mean absolute error was 0.33 eV (29% of the mean size) in rev-vdW-DF2, 0.49 (43%) in r²SCAN+rVV10, 0.33 (29%) in optB88-vdW and 0.29 (25%) in RPBE. In rev-vdW-DF2, all of them were too strong. RPBE's error is mostly that of NH₃ and two alkanes, which it binds too weakly or not at all. In rev-vdW-DF2, 7 differences between them of over 0.2 eV (0.61 on average) were 25% off, and 100% had the right sign. So rev-vdW-DF2 missed our pass mark (0.2 eV and 25%, with differences under 50% off and 85% right in sign). Trends between faces are barely tested. No measured case had a halogen, a precursor or a large ligand, or was on Mo or a compound."], "this_network": {"fragments": 68, "steps": {"with a saddle": 102, "with no saddle on their lowest proposed path": 2, "with an estimated top": 5}, "layers": 19}, "how_steps_are_given": "Each functional's list is the reaction energy and the barrier (electronic, in eV), and log10 of the rate constant per second at 200, 300 and 400 °C. All are for the bare face, and count from reactants that lie apart, so crowding changes them. A rate is the constant times each reactant's coverage, and a landing's is for one site at its dose's pressure. The bonds and the prefactor are rev-vdW-DF2's, and the prefactor goes with the electronic barrier at 300 °C. The lists of fastest steps rank only scissions, chosen transfers and desorption, and not additions or most other reverse steps, which may be faster.", "cycle": {"simulation": "rev-vdW-DF2's at 100 °C", "outcome": "the cycles deposit an excess of the co-reactant's metal, off the film's composition, with solid C favoured; the co-reactant by itself, from the clean face, goes on depositing its own metal", "its last cycle's balance for each Ni atom, to two figures, without traces but with side reactions, which an endless supply of gas can make huge": "900 AlH3(N(CH3)3)(g) + Ni(CO)4(g) → 0.019 Ni2Al3(s) + 0.96 NiAl3(s) + 900 Al(s) + 900 N(CH3)3(g) + 4 CO(g) + 1400 H2(g)", "route": "One closed route along that cycle's net flows, for one unit of NiAl3. Others run beside it, so its net reaction needn't be the balance.", "net": {"reaction": "3 AlH3(N(CH3)3)(g) + Ni(CO)4(g) → NiAl3(s) + 3 N(CH3)3(g) + 4 CO(g) + 9/2 H2(g)", "electronic energy, and free energy at 200, 300 and 400 °C with each gas at 1 bar, in eV": {"rev-vdW-DF2": [1.24, -3.58, -4.51, -5.44], "r²SCAN+rVV10": [1.44, -3.38, -4.31, -5.24], "optB88-vdW": [1.71, -3.11, -4.04, -4.96], "RPBE": [0.45, -4.37, -5.3, -6.22]}, "agreement": "The functionals agree on the sign at 300 °C, where they differ by up to 1.26 eV, or 28% of its mean size.", "by_other_methods": {"about": "Enthalpy at 298 K, partly from measurement. The gases and the solid's free atoms are in each method, in Gaussians, with rev-vdW-DF2's vibrations. The atoms condense by their elements' measured enthalpies of sublimation (CRC Handbook, 2000), and a compound forms from its elements in rev-vdW-DF2. It has no spin–orbit coupling, whose lowering of a heavy atom would put deposition further downhill. No rate or simulation uses it. Against the tabulated enthalpies of 12 reductions of gaseous halides and oxides by H₂, the mean absolute error was 0.46 eV (20% of the mean size) in ωB97M-V, 0.55 (23%) in ωB97M(2) and 0.35 (15%) in CCSD(T). So ωB97M-V missed our pass mark (0.5 eV and 15%). On the 26 reactions by which the slabs' methods were checked, the mean absolute error was 0.72 eV (21% of the mean size) in ωB97M-V, 0.85 (25%) in ωB97M(2) and 0.32 (9.4%) in CCSD(T). On the 3 that burn ligands, the mean absolute error was 1.68 eV (2.7% of the mean size) in ωB97M-V, 1.68 (2.7%) in ωB97M(2) and 0.32 (2.1%) in CCSD(T) (on the 1 that gave a value). No scored case had Rh or Ir. The double hybrid ωB97M(2) can break down on Ni and Co complexes: it gives 4.0 eV for Ni(CO)4 → Ni + 4 CO, over twice CCSD(T)'s 1.9. No scored case had Co.", "enthalpy_at_25_°C_eV": {"CCSD(T)": 0.54, "ωB97M-V": -0.38, "ωB97M(2)": 2.87}}}, "doses": [{"dose": "Ni(CO)4", "sum": "Ni(CO)4(g) → Ni(CO)* + 3 CO(g)", "steps": [{"step": "Ni(CO)4(g) → Ni(CO)4*", "rev-vdW-DF2": [-2.13, 0.0, 3.8, 3.7, 3.7], "r²SCAN+rVV10": [-2.44, 0.0, 3.8, 3.7, 3.7], "optB88-vdW": [-2.21, 0.0, 3.8, 3.7, 3.7], "RPBE": [-0.58, 0.0, 3.8, 3.0, 2.3]}, {"step": "Ni(CO)4* → Ni(CO)3* + CO*", "note": "Its lowest proposed path had no saddle. Any further barrier is the height of a pose on that path over the lowest one.", "rev-vdW-DF2": [-1.05, 0.0, 13.0, 13.1, 13.1], "r²SCAN+rVV10": [-1.05, 0.05, 12.6, 12.7, 12.8], "optB88-vdW": [-1.03, 0.0, 13.0, 13.1, 13.1], "RPBE": [-1.06, 0.0, 13.0, 13.1, 13.1], "log10_prefactor": 13.1}, {"step": "Ni(CO)3* → Ni(CO)2* + CO*", "rev-vdW-DF2": [-1.46, 0.01, 12.5, 12.5, 12.5], "r²SCAN+rVV10": [-1.73, 0.0, 12.6, 12.6, 12.6], "optB88-vdW": [-1.47, 0.02, 12.4, 12.4, 12.5], "RPBE": [-1.16, 0.0, 12.6, 12.6, 12.6], "bonds_at_the_saddle": "Ni–C 2.12 Å", "log10_prefactor": 12.6}, {"step": "Ni(CO)2* → Ni(CO)* + CO*", "rev-vdW-DF2": [-0.27, 0.73, 5.2, 6.6, 7.5], "r²SCAN+rVV10": [-0.2, 0.92, 3.3, 4.9, 6.1], "optB88-vdW": [-0.36, 0.66, 6.0, 7.2, 8.0], "RPBE": [0.09, 0.73, 5.2, 6.6, 7.5], "bonds_at_the_saddle": "Ni–C 2.69 Å", "log10_prefactor": 13.0}, {"step": "CO* → CO(g)", "times": "3", "rev-vdW-DF2": [1.83, 1.83, -2.1, 1.2, 3.5], "r²SCAN+rVV10": [2.04, 2.04, -4.4, -0.7, 1.9], "optB88-vdW": [1.85, 1.85, -2.3, 1.0, 3.4], "RPBE": [1.1, 1.1, 5.6, 7.6, 8.9], "log10_prefactor": 17.3}]}, {"dose": "AlH3(N(CH3)3)", "sum": "3 AlH3(N(CH3)3)(g) + Ni(CO)* → NiAl3(s) + 3 N(CH3)3(g) + CO(g) + 9/2 H2(g)", "steps": [{"step": "AlH3(N(CH3)3)(g) → AlH3(N(CH3)3)*", "times": "3", "rev-vdW-DF2": [-2.79, 0.0, 4.9, 4.9, 4.9], "r²SCAN+rVV10": [-3.17, 0.0, 4.9, 4.9, 4.9], "optB88-vdW": [-2.75, 0.0, 4.9, 4.9, 4.9], "RPBE": [-1.94, 0.0, 4.9, 4.9, 4.9]}, {"step": "AlH3(N(CH3)3)* → AlH3* + N(CH3)3*", "times": "3", "rev-vdW-DF2": [0.12, 1.04, 3.9, 5.7, 7.0], "r²SCAN+rVV10": [0.23, 1.27, 1.5, 3.7, 5.3], "optB88-vdW": [0.12, 1.02, 4.1, 5.9, 7.1], "RPBE": [0.3, 0.79, 6.5, 7.9, 8.8], "bonds_at_the_saddle": "Al–N 3.63 Å", "log10_prefactor": 14.9}, {"step": "N(CH3)3* → N(CH3)3(g)", "times": "3", "rev-vdW-DF2": [1.19, 1.19, 5.3, 7.2, 8.6], "r²SCAN+rVV10": [1.28, 1.28, 4.3, 6.4, 7.9], "optB88-vdW": [1.25, 1.25, 4.6, 6.7, 8.2], "RPBE": [0.35, 0.35, 13.0, 13.1, 13.1], "log10_prefactor": 17.7}, {"step": "AlH3* → AlH2* + H*", "times": "3", "rev-vdW-DF2": [-0.01, 0.4, 9.6, 10.3, 10.8], "r²SCAN+rVV10": [0.04, 0.5, 8.5, 9.4, 10.1], "optB88-vdW": [-0.06, 0.4, 9.6, 10.3, 10.8], "RPBE": [-0.16, 0.39, 9.7, 10.4, 10.9], "bonds_at_the_saddle": "Al–H 2.92 Å", "log10_prefactor": 13.8}, {"step": "AlH2* → AlH* + H*", "times": "3", "rev-vdW-DF2": [-0.29, 0.29, 9.9, 10.4, 10.7], "r²SCAN+rVV10": [-0.25, 0.37, 9.1, 9.7, 10.2], "optB88-vdW": [-0.33, 0.31, 9.7, 10.2, 10.6], "RPBE": [-0.35, 0.41, 8.6, 9.3, 9.8], "bonds_at_the_saddle": "Al–H 2.90 Å", "log10_prefactor": 13.0}, {"step": "Ni(CO)* → Ni* + CO*", "rev-vdW-DF2": [0.23, 1.1, 1.2, 3.2, 4.6], "r²SCAN+rVV10": [0.27, 1.28, -0.7, 1.7, 3.3], "optB88-vdW": [0.16, 1.06, 1.6, 3.6, 4.9], "RPBE": [0.59, 1.1, 1.2, 3.2, 4.6], "bonds_at_the_saddle": "Ni–C 2.65 Å", "log10_prefactor": 12.9}, {"step": "AlH* → Al* + H*", "times": "3", "rev-vdW-DF2": [-0.28, 0.42, 8.7, 9.4, 10.0], "r²SCAN+rVV10": [-0.34, 0.47, 8.2, 9.1, 9.7], "optB88-vdW": [-0.27, 0.46, 8.3, 9.1, 9.7], "RPBE": [-0.15, 0.58, 7.0, 8.1, 8.8], "bonds_at_the_saddle": "Al–H 2.79 Å", "log10_prefactor": 13.2}, {"step": "CO* → CO(g)", "values": "as above"}, {"step": "2 H* → H2*", "times": "9/2", "rev-vdW-DF2": [1.0, 1.2, 0.7, 2.9, 4.5], "r²SCAN+rVV10": [1.13, 1.35, -0.9, 1.6, 3.4], "optB88-vdW": [1.07, 1.28, -0.2, 2.2, 3.9], "RPBE": [0.84, 1.16, 1.1, 3.3, 4.8], "bonds_at_the_saddle": "H–H 0.83 Å", "log10_prefactor": 13.5}, {"step": "H2* → H2(g)", "times": "9/2", "rev-vdW-DF2": [0.04, 0.04, 11.3, 11.2, 11.1], "r²SCAN+rVV10": [0.03, 0.03, 11.4, 11.3, 11.2], "optB88-vdW": [0.05, 0.05, 11.2, 11.1, 11.0], "RPBE": [0.0, 0.0, 11.7, 11.5, 11.4], "log10_prefactor": 11.5}, {"step": "Ni* → Ni(s)", "reaction_energy_eV": {"rev-vdW-DF2": 0.21, "r²SCAN+rVV10": -0.05, "optB88-vdW": 0.28, "RPBE": 0.38}}, {"step": "1/3 Ni(s) + Al* → 1/3 NiAl3(s)", "times": "3", "reaction_energy_eV": {"rev-vdW-DF2": -0.03, "r²SCAN+rVV10": -0.04, "optB88-vdW": 0.03, "RPBE": -0.04}}]}]}, "competing_reactions": {"fastest_steps_of_each_reactant_and_ligand": {"Ni(CO)4*": [{"step": "Ni(CO)4* → Ni(CO)3* + CO*", "values": "as above"}, {"step": "Ni(CO)4* → Ni(CO)4(g)", "rev-vdW-DF2": [2.13, 2.13, -3.7, 0.2, 2.9], "r²SCAN+rVV10": [2.44, 2.44, -7.0, -2.5, 0.6], "optB88-vdW": [2.21, 2.21, -4.6, -0.5, 2.3], "RPBE": [0.58, 0.58, 12.8, 13.1, 13.1], "log10_prefactor": 18.9}], "AlH3(N(CH3)3)*": [{"step": "AlH3(N(CH3)3)* → AlH2(N(CH3)3)* + H*", "rev-vdW-DF2": [0.07, 0.52, 8.4, 9.3, 9.9], "r²SCAN+rVV10": [0.14, 0.6, 7.5, 8.5, 9.3], "optB88-vdW": [0.06, 0.53, 8.3, 9.2, 9.8], "RPBE": [0.02, 0.51, 8.5, 9.4, 10.0], "bonds_at_the_saddle": "Al–H 2.87 Å", "log10_prefactor": 13.8}, {"step": "AlH3(N(CH3)3)* → AlH3* + N(CH3)3*", "values": "as above"}, {"step": "AlH3(N(CH3)3)* → AlH3(N(CH3)3)(g)", "rev-vdW-DF2": [2.79, 2.79, -11.0, -6.0, -2.5], "r²SCAN+rVV10": [3.17, 3.17, -15.0, -9.3, -5.3], "optB88-vdW": [2.75, 2.75, -10.6, -5.7, -2.2], "RPBE": [1.94, 1.94, -1.9, 1.5, 3.9], "log10_prefactor": 18.6}], "CO*": [{"step": "CO* → C* + O*", "rev-vdW-DF2": [-1.71, 0.45, 8.3, 9.1, 9.7], "r²SCAN+rVV10": [-1.8, 0.53, 7.5, 8.4, 9.1], "optB88-vdW": [-1.84, 0.38, 9.0, 9.7, 10.2], "RPBE": [-1.76, 0.46, 8.1, 9.0, 9.6], "bonds_at_the_saddle": "C–O 2.03 Å", "log10_prefactor": 13.0}, {"step": "CO* → CO(g)", "values": "as above"}], "N(CH3)3*": [{"step": "N(CH3)3* → N(CH3)3(g)", "values": "as above"}, {"step": "N(CH3)3* → CH3N(CH2)CH3* + H*", "rev-vdW-DF2": [-0.71, 1.11, 2.6, 4.4, 5.6], "r²SCAN+rVV10": [-0.79, 1.12, 2.5, 4.3, 5.5], "optB88-vdW": [-0.77, 1.17, 2.0, 3.8, 5.1], "RPBE": [-0.56, 1.29, 0.7, 2.8, 4.2], "bonds_at_the_saddle": "C–H 1.49 Å", "log10_prefactor": 14.1}]}, "the_precursor_alone": {"about": "One dose and purge of the precursor on the clean face at 400 °C, in rev-vdW-DF2's simulation.", "gases_given_off_less_taken_up_per_nm2": {"CO(g)": 7000, "Ni(CO)4(g)": -1800}, "left_on_each_nm2": {"Ni*": 12, "O*": 5.2, "C*": 5.2}, "one_of_its_routes": "Ni(CO)4(g) → Ni(s) + 4 CO(g)", "steps": [{"step": "Ni(CO)4(g) → Ni(CO)4*", "values": "as above"}, {"step": "Ni(CO)4* → Ni(CO)3* + CO*", "values": "as above"}, {"step": "Ni(CO)3* → Ni(CO)2* + CO*", "values": "as above"}, {"step": "Ni(CO)2* → Ni(CO)* + CO*", "values": "as above"}, {"step": "Ni(CO)* → Ni* + CO*", "values": "as above"}, {"step": "CO* → CO(g)", "times": "4", "values": "as above"}, {"step": "Ni* → Ni(s)", "values": "as above"}]}, "by_thermodynamics": {"about": "Each reactant's most favourable overall reaction by itself or with the film, whatever its rate, among the calculated solids and this network's gases, by rev-vdW-DF2's free energy at 300 °C.", "Ni(CO)4": {"reaction": "49/6 NiAl(s) + Ni(CO)4(g) → 11/6 Ni5Al3(s) + 4/3 Al2O3(s) + 4 C(s)", "electronic energy, and free energy at 200, 300 and 400 °C with each gas at 1 bar, in eV": {"rev-vdW-DF2": [-13.51, -11.48, -11.09, -10.68], "r²SCAN+rVV10": [-14.37, -12.34, -11.94, -11.54], "optB88-vdW": [-14.27, -12.24, -11.84, -11.44], "RPBE": [-9.69, -7.66, -7.27, -6.86]}, "agreement": "The functionals agree on the sign at 300 °C, where they differ by up to 4.67 eV, or 44% of its mean size."}, "AlH3(N(CH3)3)": {"reaction": "AlH3(N(CH3)3)(g) → AlN(s) + 3 CH4(g)", "electronic energy, and free energy at 200, 300 and 400 °C with each gas at 1 bar, in eV": {"rev-vdW-DF2": [-4.87, -5.97, -6.21, -6.44], "r²SCAN+rVV10": [-5.29, -6.39, -6.63, -6.86], "optB88-vdW": [-4.94, -6.04, -6.27, -6.5], "RPBE": [-4.98, -6.09, -6.32, -6.55]}, "agreement": "The functionals agree on the sign at 300 °C, where they differ by up to 0.42 eV, or 7% of its mean size."}}, "decomposition_in_the_gas": {"method": "Single points in Gaussian bases in our DFT code, on PBE0-D3(BJ) structures, for the single steps that a search with the learned potential OrbMol-v2 found likeliest. Saddles have transition-state theory's rates, and bonds that break without one a ceiling, from rejoining at every collision. The rates are for 10 Pa of the vapour in 100 Pa of N2, and are forward ones alone, so less is lost where the products rejoin. Surfaces, chains and routes of several steps aren't counted, and can be far faster. Against 5 measured rates of silanes' and aluminium alkyls' eliminations at high pressure, the rates were off by a mean factor of 18.1 in ωB97M-V, 19.8 in PBE0-D3(BJ) and 86.0 in r²SCAN-D4. As free-energy barriers, in ωB97M-V, 8 differences between them of over 0.2 eV (0.68 on average) were 29% off, and 100% had the right sign. So ωB97M-V missed our pass mark (tenfold, with differences under 50% off and 85% right in sign). No transition metal's rate was checked, nor the slowing at low pressure. These rates aren't in the simulation.", "Ni(CO)4": {"fastest_at_400_°C": "Ni(CO)4 → Ni(CO)3 + CO", "doubts": ["Some of these results are doubtful; see the notes after them."], "log10 of a ceiling on the calculated channels' forward rate per second at 200, 300 and 400 °C": {"ωB97M-V": [4.4, 5.4, 6.0], "PBE0-D3(BJ)": [3.4, 4.7, 5.5], "r²SCAN-D4": [1.8, 3.6, 4.7], "ωB97M(2)": [0.3, 2.5, 3.9], "CCSD(T)": [2.6, 4.2, 5.1]}, "notes_on_the_results": {"doubts": ["ωB97M-V's energy of Ni(CO)4 → Ni(CO)3 + CO is 29 kJ/mol below CCSD(T)'s 131 (both electronic), so the main value is unsure."]}}, "AlH3(N(CH3)3)": {"fastest_at_400_°C": "AlH3(N(CH3)3) → AlH3 + N(CH3)3", "log10 of a ceiling on the calculated channels' forward rate per second at 200, 300 and 400 °C": {"ωB97M-V": [2.3, 4.2, 5.3], "PBE0-D3(BJ)": [2.3, 4.2, 5.3], "r²SCAN-D4": [2.0, 4.1, 5.2], "ωB97M(2)": [2.2, 4.2, 5.3], "CCSD(T)": [2.1, 4.1, 5.3]}}}}, "simulated_growth": {"about": "Simulated every 25 °C. Growth is the metal's atoms a nm² in the last cycle, and counts from 0.15. It's unlimited, as in chemical vapour deposition, if it's over 30 or if a dose of the precursor by itself still deposits over a quarter as much after 200 to 1,900 s of it, on the shared steps, which lack any traps or routes that this cycle's add. That deposit may then still be changing, by tenfold or more. What one reactant deposits otherwise is named at about that share, and etching is a net loss of the metal. Such rates assume an endless supply of gas. Self-limited growth needn't be saturated, since the cycle may clear the residues that stop a reactant by itself. A window is where growth is self-limited, the metal's share of the deposit is within 9 at.% of the film's, the precursor doesn't go on depositing with its residues, and no foreign solid is named. One is named only if it's favoured at the end of every dose (in unlimited growth, of the precursor's), among the elements and the incomplete set of compounds, nearly all binary, that were calculated. The face also has to hold over one atom a nm² of each of its foreign elements, even if only in whole ligands, so a solid may be favoured within a window too. Of several, the one that gains most for each of its atoms is named, though another may be more stable. All four functionals put every checked deposition from a halide, a carbonyl or RuO4 too far uphill, by about half of its enthalpy's mean size, so a lack of growth, or etching, may be false even where they agree.", "doubt": "Any metal from the precursor by itself grows at this compound face's rates, though it would soon cover the face, so such growth may be false. The precursor's carbon has no sink in the model's main runs, so any that stays shuts the face, and limits the growth by assumption. A lack of deposition by the precursor alone, or a window's upper end, is therefore no sign that it's stable. In the other limit, if its carbon can also become graphite with no barrier, which may be too easy, the precursor alone first goes on depositing at 125 °C in rev-vdW-DF2. Only bare C atoms and chains become graphite, so any other fragments can jam the face, and delay that by over 100 K. In rev-vdW-DF2 at 225 to 375 °C a dose converts or removes nearly all of the main solid in the one layer within reach, so with a deeper reach it might go on. Near or below the simulated amounts of O*, DFT's layers rebuild the face or react, so their saturation is unsure, and a real face may go on reacting.", "rev-vdW-DF2": {"outcomes": {"50 to 75 °C": "the cycles deposit an excess of the co-reactant's metal, with solid C favoured; the co-reactant by itself, from the clean face, goes on depositing its own metal", "100 °C": "the cycles deposit an excess of the co-reactant's metal, off the film's composition, with solid C favoured; the co-reactant by itself, from the clean face, goes on depositing its own metal", "125 to 175 °C": "unlimited growth, off the film's composition, with solid C favoured; the co-reactant by itself, from the clean face, goes on depositing its own metal; the precursor by itself deposits more if its residues can form Ni3C (which is unstable to its elements at 300 °C, and so stands for an impure film)", "200 °C": "unlimited growth, off the film's composition, with solid C favoured; the co-reactant by itself, from the clean face, goes on depositing its own metal", "225 to 250 °C": "unlimited growth, off the film's composition, with solid C favoured; a dose converts or removes nearly all of the main solid within reach, so the amounts may depend on that assumed depth; the precursor by itself deposits more if its residues can form Ni3C (which is unstable to its elements at 300 °C, and so stands for an impure film)", "275 to 300 °C": "unlimited growth, off the film's composition; a dose converts or removes nearly all of the main solid within reach, so the amounts may depend on that assumed depth", "325 °C": "unlimited growth, off the film's composition, with solid Al2O3 favoured; a dose converts or removes nearly all of the main solid within reach, so the amounts may depend on that assumed depth", "350 to 375 °C": "unlimited growth, off the film's composition, with solid Al2O3 favoured; a dose converts or removes nearly all of the main solid within reach, so the amounts may depend on that assumed depth; the co-reactant by itself, from the clean face, goes on depositing its own metal", "400 to 550 °C": "unlimited growth, off the film's composition, with solid Al2O3 favoured; the co-reactant by itself, from the clean face, goes on depositing its own metal", "575 °C": "unlimited growth, off the film's composition; the co-reactant by itself, from the clean face, goes on depositing its own metal", "600 to 650 °C": "unlimited growth, off the film's composition, with solid C favoured; the co-reactant by itself, from the clean face, goes on depositing its own metal"}, "°C": [100, 150, 200, 250, 300, 350, 400], "Ni in a cycle": [0.71, 2.2, 61, 430, 150, 36, 41], "Al in a cycle": [640, 20000, 320000, 2800000, 11000000, 11000000, 11000000], "Ni from the precursor alone, with no sink for its carbon": [0.13, 5.1, 72, 95, 1.9, 8.2, 41], "the same if its residues can form solids": [0.16, 6.9, 73, 200, 7.0, 0.84, 0.36], "Ni from the precursor alone, if its residues can form solids, and its carbon graphite, with no barrier": [0.13, 5.5, 68, 200, 6.9, 0.84, 0.36], "atoms from AlH3(N(CH3)3) alone, in one dose after a long exposure of the clean face": [640, 20000, 70000, 0, 0.013, 58000, 310000], "still_changing_in_the_last_cycle": "125, 200, 250 to 325 and 575 °C", "C left in broken ligands by its first dose": [1.6, 2.3, 2.2, 2.5, 2.9, 4.8, 5.2]}, "r²SCAN+rVV10": {"outcomes": {"50 to 75 °C": "no growth of NiAl, with solid C favoured", "100 to 125 °C": "the cycles deposit an excess of the co-reactant's metal, with solid C favoured; the co-reactant by itself, from the clean face, goes on depositing its own metal", "150 to 225 °C": "unlimited growth, off the film's composition, with solid C favoured; the co-reactant by itself, from the clean face, goes on depositing its own metal; the precursor by itself deposits more if its residues can form Ni3C (which is unstable to its elements at 300 °C, and so stands for an impure film)", "250 °C": "unlimited growth, off the film's composition, with solid C favoured; a dose converts or removes nearly all of the main solid within reach, so the amounts may depend on that assumed depth; the co-reactant by itself, from the clean face, goes on depositing its own metal; the precursor by itself deposits more if its residues can form Ni3C (which is unstable to its elements at 300 °C, and so stands for an impure film)", "275 to 300 °C": "unlimited growth, off the film's composition, with solid C favoured; a dose converts or removes nearly all of the main solid within reach, so the amounts may depend on that assumed depth; the precursor by itself deposits more if its residues can form Ni3C (which is unstable to its elements at 300 °C, and so stands for an impure film)", "325 °C": "unlimited growth, off the film's composition, with solid C favoured; a dose converts or removes nearly all of the main solid within reach, so the amounts may depend on that assumed depth; the co-reactant by itself, from the clean face, goes on depositing its own metal; the precursor by itself deposits more if its residues can form Ni3C (which is unstable to its elements at 300 °C, and so stands for an impure film)", "350 °C": "unlimited growth, off the film's composition, with solid C favoured; a dose converts or removes nearly all of the main solid within reach, so the amounts may depend on that assumed depth; the co-reactant by itself, from the clean face, goes on depositing its own metal", "375 to 525 °C": "unlimited growth, off the film's composition, with solid Al2O3 favoured; a dose converts or removes nearly all of the main solid within reach, so the amounts may depend on that assumed depth; the co-reactant by itself, from the clean face, goes on depositing its own metal", "550 to 650 °C": "unlimited growth, off the film's composition, with solid Al2O3 favoured; the co-reactant by itself, from the clean face, goes on depositing its own metal"}, "°C": [100, 150, 200, 250, 300, 350, 400], "Ni in a cycle": [0.0053, 0.44, 1.6, 17, 170, 690, 370], "Al in a cycle": [1.4, 47, 1400, 23000, 230000, 1600000, 8300000], "Ni from the precursor alone, with no sink for its carbon": [0, 0.15, 1.9, 10, 110, 36, 27], "the same if its residues can form solids": [0, 0.18, 2.6, 17, 170, 100, 4.2], "Ni from the precursor alone, if its residues can form solids, and its carbon graphite, with no barrier": [0, 0.15, 2.6, 17, 170, 98, 4.2], "atoms from AlH3(N(CH3)3) alone, in one dose after a long exposure of the clean face": [0.88, 48, 1300, 6300, 0, 3000, 20000], "still_changing_in_the_last_cycle": "75, 175, 225 and 350 to 375 °C", "C left in broken ligands by its first dose": [1.1, 1.5, 2.0, 2.7, 2.7, 2.7, 4.2], "at_75_°C_where_the_cycles_give_no_growth": {"left_on_each_nm2": {"H*": 6.8, "Al*": 6.0, "Ni(CO)*": 4.8, "AlH3(N(CH3)3)*": 3.7}, "most_limiting_step": "Ni(CO)* → Ni* + CO*, in the dose and purge of AlH3(N(CH3)3). Its barrier on the bare face is 1.28 eV. Made ten times faster both ways, it raises the growth a few cycles later from 0.00036 to 0.0035, the most of 16 tried that pile up no residue. Over the last 20 of 200 more cycles the mean growth is 0.0035 with that haste, and 0.00036 without. It makes a bare adatom, which real growth may not need."}}, "optB88-vdW": {"outcomes": {"50 to 75 °C": "the cycles deposit an excess of the co-reactant's metal, with solid C favoured; the co-reactant by itself, from the clean face, goes on depositing its own metal", "100 to 150 °C": "the cycles deposit an excess of the co-reactant's metal, with solid C favoured; the co-reactant by itself, from the clean face, goes on depositing its own metal; the precursor by itself deposits more if its residues can form Ni3C (which is unstable to its elements at 300 °C, and so stands for an impure film)", "175 to 200 °C": "unlimited growth, off the film's composition, with solid C favoured; the co-reactant by itself, from the clean face, goes on depositing its own metal; the precursor by itself deposits more if its residues can form Ni3C (which is unstable to its elements at 300 °C, and so stands for an impure film)", "225 °C": "unlimited growth, off the film's composition, with solid C favoured; a dose converts or removes nearly all of the main solid within reach, so the amounts may depend on that assumed depth; the precursor by itself deposits more if its residues can form Ni3C (which is unstable to its elements at 300 °C, and so stands for an impure film)", "250 to 275 °C": "unlimited growth, off the film's composition, with solid Al2O3 favoured; a dose converts or removes nearly all of the main solid within reach, so the amounts may depend on that assumed depth", "300 °C": "the cycles deposit an excess of the co-reactant's metal, off the film's composition, with solid Al2O3 favoured; a dose converts or removes nearly all of the main solid within reach, so the amounts may depend on that assumed depth; the co-reactant by itself, from the clean face, goes on depositing its own metal", "325 °C": "the cycles deposit an excess of the co-reactant's metal, off the film's composition, with solid Al2O3 favoured; the co-reactant by itself, from the clean face, goes on depositing its own metal", "350 to 625 °C": "unlimited growth, off the film's composition, with solid Al2O3 favoured; the co-reactant by itself, from the clean face, goes on depositing its own metal", "650 °C": "unlimited growth, off the film's composition, with solid C favoured; the co-reactant by itself, from the clean face, goes on depositing its own metal"}, "°C": [100, 150, 200, 250, 300, 350, 400], "Ni in a cycle": [0.02, 0.14, 28, 170, 9.0, 2.4, 2.3], "Al in a cycle": [1200, 30000, 280000, 1400000, 2400000, 6800000, 10000000], "Ni from the precursor alone, with no sink for its carbon": [0.32, 10, 28, 1.6, 0.2, 0.73, 5.5], "the same if its residues can form solids": [0.43, 16, 100, 11, 0.6, 0.23, 0.12], "Ni from the precursor alone, if its residues can form solids, and its carbon graphite, with no barrier": [0.35, 13, 120, 11, 0.6, 0.23, 0.12], "atoms from AlH3(N(CH3)3) alone, in one dose after a long exposure of the clean face": [1200, 29000, 230000, 0, 14000, 30000, 150000], "still_changing_in_the_last_cycle": "75 to 100, 150 to 175, 225 to 425 and 625 °C", "C left in broken ligands by its first dose": [2.2, 3.2, 3.0, 3.9, 4.4, 5.2, 5.2]}, "RPBE": {"outcomes": {"50 to 100 °C": "the cycles deposit an excess of the co-reactant's metal, with solid C favoured; the co-reactant by itself, from the clean face, goes on depositing its own metal", "125 to 225 °C": "the cycles deposit an excess of the co-reactant's metal, off the film's composition, with solid C favoured; the co-reactant by itself, from the clean face, goes on depositing its own metal", "250 to 325 °C": "unlimited growth, off the film's composition, with solid Al2O3 favoured; the co-reactant by itself, from the clean face, goes on depositing its own metal; the precursor by itself deposits more if its residues can form Ni3C (which is unstable to its elements at 300 °C, and so stands for an impure film)", "350 to 600 °C": "unlimited growth, off the film's composition, with solid Al2O3 favoured; the co-reactant by itself, from the clean face, goes on depositing its own metal", "625 to 650 °C": "unlimited growth, off the film's composition, with solid Al2O3 favoured; a dose converts or removes nearly all of the main solid within reach, so the amounts may depend on that assumed depth; the co-reactant by itself, from the clean face, goes on depositing its own metal"}, "°C": [100, 150, 200, 250, 300, 350, 400], "Ni in a cycle": [0.035, 1.1, 2.6, 0.98, 0.34, 0.37, 0.57], "Al in a cycle": [830, 8100, 70000, 370000, 1000000, 2200000, 3700000], "Ni from the precursor alone, with no sink for its carbon": [0, 0, 0.029, 0.33, 0.5, 0.4, 0.4], "the same if its residues can form solids": [0, 0, 0.031, 0.41, 1.1, 0.3, 0.25], "Ni from the precursor alone, if its residues can form solids, and its carbon graphite, with no barrier": [0, 0.023, 0.021, 0.056, 0.14, 0.26, 0.21], "atoms from AlH3(N(CH3)3) alone, in one dose after a long exposure of the clean face": [830, 8100, 70000, 370000, 1000000, 2200000, 3700000], "still_changing_in_the_last_cycle": "125 to 150 and 200 to 325 °C", "C left in broken ligands by its first dose": [1.5, 1.6, 1.7, 1.9, 1.9, 1.8, 1.7]}, "rev-vdW-DF2, if every adsorbate crowds every other": {"50 to 75 °C": "no growth of NiAl, with solid C favoured; the co-reactant by itself, from the clean face, goes on depositing its own metal", "100 °C": "growth, off the film's composition, with solid C favoured; the co-reactant by itself, from the clean face, goes on depositing its own metal", "125 °C": "the cycles deposit an excess of the co-reactant's metal, off the film's composition, with solid C favoured; the co-reactant by itself, from the clean face, goes on depositing its own metal", "150 to 250 °C": "unlimited growth, off the film's composition, with solid C favoured; the co-reactant by itself, from the clean face, goes on depositing its own metal; the precursor by itself deposits more if its residues can form Ni3C (which is unstable to its elements at 300 °C, and so stands for an impure film)", "275 °C": "unlimited growth, off the film's composition, with solid C favoured; a dose converts or removes nearly all of the main solid within reach, so the amounts may depend on that assumed depth; the co-reactant by itself, from the clean face, goes on depositing its own metal; the precursor by itself deposits more if its residues can form Ni3C (which is unstable to its elements at 300 °C, and so stands for an impure film)", "300 to 325 °C": "unlimited growth, off the film's composition; a dose converts or removes nearly all of the main solid within reach, so the amounts may depend on that assumed depth; the co-reactant by itself, from the clean face, goes on depositing its own metal; the precursor by itself deposits more if its residues can form Ni3C (which is unstable to its elements at 300 °C, and so stands for an impure film)", "350 to 400 °C": "unlimited growth, off the film's composition, with solid Al2O3 favoured; a dose converts or removes nearly all of the main solid within reach, so the amounts may depend on that assumed depth; the co-reactant by itself, from the clean face, goes on depositing its own metal; the precursor by itself deposits more if its residues can form Ni3C (which is unstable to its elements at 300 °C, and so stands for an impure film)", "425 °C": "unlimited growth, off the film's composition, with solid Al2O3 favoured; a dose converts or removes nearly all of the main solid within reach, so the amounts may depend on that assumed depth; the co-reactant by itself, from the clean face, goes on depositing its own metal", "450 °C": "unlimited growth, off the film's composition; a dose converts or removes nearly all of the main solid within reach, so the amounts may depend on that assumed depth; the co-reactant by itself, from the clean face, goes on depositing its own metal", "475 to 650 °C": "unlimited growth, off the film's composition; the co-reactant by itself, from the clean face, goes on depositing its own metal"}}, "one_simulated_cycle": {"about": "Cycle 100 of rev-vdW-DF2's simulation at 100 °C, on each nm². Only the largest amounts are given.", "doses": [{"dose": "Ni(CO)4", "gases_given_off_less_taken_up": {"CO(g)": 2.4, "Ni(CO)4(g)": -0.71, "H2(g)": 0.28}, "left_after_its_purge": {"Al*": 12, "AlH*": 6.3, "H*": 3.3, "O*": 2.9, "C*": 2.8, "Ni(CO)*": 2.3}, "change_in_solids": {"Al(s)": -0.73, "NiAl3(s)": 0.23}}, {"dose": "AlH3(N(CH3)3)", "gases_given_off_less_taken_up": {"H2(g)": 960, "AlH3(N(CH3)3)(g)": -640, "N(CH3)3(g)": 640, "CO(g)": 0.46}, "left_after_its_purge": {"Al*": 12, "AlH*": 6.3, "H*": 3.9, "O*": 2.9, "C*": 2.8, "Ni(CO)*": 1.9}, "change_in_solids": {"Al(s)": 640, "NiAl3(s)": 0.45}}]}, "simulated_window_up_to_400_°C": {"rev-vdW-DF2": "none", "r²SCAN+rVV10": "none", "optB88-vdW": "none", "RPBE": "none", "agreement": "No functional has one.", "rev-vdW-DF2, if every adsorbate crowds every other": "none"}}